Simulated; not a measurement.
{"formula": "RbAg2SbS4", "space_group": "P3_221", "property": "an insulator's quasiparticle gap, as photoemission measures it", "method": {"name": "G₀W₀, starting from the crystal as relaxed in r²SCAN+rVV10", "program": "dft", "settings": {"start": "r²SCAN"}, "as_run": ["G₀W₀ from r²SCAN, by the DFT code, on the structure that r²SCAN+rVV10 relaxed in the DFT code, with the screening's full dependence on frequency and without spin–orbit coupling or phonons."], "by_quantity": ["band gap, least direct gap: G₀W₀ from r²SCAN"], "in_general": "One step of many-body perturbation theory corrects a starting functional's band edges for screened exchange and correlation. Excitons, phonons and spin–orbit coupling, which usually lower absorption edges, are left out. Started from r²SCAN it averaged 0.1 eV above 24 simple solids' measured gaps, and started from HSE06 0.3, scattering by 0.2. Those tests extrapolated the basis, where this calculation takes the DFT code's correction for it, and their errors needn't hold where compact d or f levels form a band edge. The DFT code calculates the quasiparticle levels. Our own scripts extrapolate them in k-points, apply the DFT code's correction for the incomplete basis, interpolate the corrections onto the crystal's denser bands, and for heavy atoms may estimate spin–orbit coupling from its effect in r²SCAN."}, "notes": ["G₀W₀ from r²SCAN, by the DFT code, on the structure that r²SCAN+rVV10 relaxed in the DFT code, with the screening's full dependence on frequency and without spin–orbit coupling or phonons."], "caution": "Some of these results are doubtful; see the notes after them.", "values": {"band_gap_by_G₀W₀_from_r²SCAN_in_eV": 2.1, "least_direct_gap_by_G₀W₀_from_r²SCAN_in_eV": 2.23, "excess_of_the_least_direct_gap_over_the_band_gap_by_G₀W₀_from_r²SCAN_in_eV": 0.13}, "structure": {"cell": {"a": 6.617, "c": 16.616}, "sites": [["Rb", "3a", 0.4462, 0, "2/3"], ["Ag", "6c", 0.0952, 0.3912, 0.5719], ["Sb", "3b", 0.2795, 0, "1/6"], ["S", "6c", 0.0189, 0.4969, 0.948], ["S", "6c", 0.0948, 0.7605, 0.5071]], "relaxed_in": "r²SCAN+rVV10", "starting_structure": "a measured one from the Crystallography Open Database"}, "notes_on_the_results": {"notes": ["Band gap by G₀W₀: 2.10 eV, indirect, from A to Γ. At their nearest, the two edges' k-points lie 0.19 Å⁻¹ apart. The least direct gap is 2.23 eV, at a point near k = (0, 0, 0.09). Here k is in the reciprocal axes of the conventional cell.", "In r²SCAN without rVV10, G₀W₀'s two edge states lie 1.05 eV apart. With bare exact exchange in place of r²SCAN's exchange and correlation they would lie 8.0 eV apart, so screening takes back 5.9 eV. The quasiparticles' weights Z are 0.74 at the top and 0.77 at the bottom.", "Convergence: 9 k-points, with the screening and the empty bands cut off at 100 eV, give an unconverged 1.78 eV between the final edge states. Extrapolating the mesh, from 4 and 9 points, changes that by +0.07 eV. The DFT code's own correction for the incomplete basis, taken from two further runs on that finer mesh, one without it and one with it and with the program's own choice of bands and screening cutoff, changes those states' separation by +0.25 eV. An edge lies between the mesh's points, where the correction is interpolated. The numerical error is about ±0.26 eV, mostly from the basis. That error's share from the basis isn't measured for this crystal, but is taken as 40% of the correction, and at least 0.25 eV.", "The compact d levels of Ag converge very slowly with the basis in GW, so where they form a band edge, the gap rests on the DFT code's correction for that basis, and may be off by a few tenths of an eV. Spin–orbit coupling changes r²SCAN's gap by under 0.02 eV."], "on_the_method": {"caveats": ["The compact d levels of Ag converge very slowly with the basis in GW, so where they form a band edge, the gap rests on the DFT code's correction for that basis, and may be off by a few tenths of an eV.", "An edge lies between the mesh's points, where the correction is interpolated. The numerical error is about ±0.26 eV, mostly from the basis. That error's share from the basis isn't measured for this crystal, but is taken as 40% of the correction, and at least 0.25 eV."], "uncertainty_of_the_calculation": {"band gap": "0.26 eV"}}}, "run_times": {"this_calculation": ["G₀W₀@r²SCAN quasiparticle energies with their ground state (24 atoms, 4 k-points, 1,560 bands, 100 eV screening cutoff): 67 s on 4 vCPUs (AMD EPYC).", "G₀W₀@r²SCAN quasiparticle energies with their ground state (24 atoms, 9 k-points, 1,560 bands, 100 eV screening cutoff): 74 s on 16 vCPUs (Intel Xeon).", "G₀W₀@r²SCAN quasiparticle energies without the basis correction, with their ground state (24 atoms, 9 k-points, 1,560 bands, 100 eV screening cutoff): 43 s on 16 vCPUs (Intel Xeon).", "G₀W₀@r²SCAN quasiparticle energies with the basis correction, with their ground state (24 atoms, 9 k-points, 885 bands, 101 eV screening cutoff): 53 s on 16 vCPUs (Intel Xeon).", "r²SCAN+rVV10 single point with band energies, 2 runs (24 atoms, 36 k-points): 20 s (bands at 1 k-point) and 33 s (bands at 2 k-points) on 4 vCPUs (AMD EPYC).", "r²SCAN single point, 2 runs (24 atoms): 26 s (36 k-points) and 47 s (72 k-points) on 4 vCPUs (AMD EPYC).", "r²SCAN single point with band energies, 2 runs (24 atoms, 36 k-points): 20 s (bands at 18 k-points) and 55 s (bands at 33 k-points) on 16 vCPUs.", "r²SCAN single point with band energies, 3 runs (24 atoms, 36 k-points, bands at 6 k-points): 30 to 36 s each on 4 vCPUs (AMD EPYC), summing to 1.7 min.", "r²SCAN+SOC single point with band energies (24 atoms, 36 k-points, with a search for the band edges over many further k-points): 79 s on 16 vCPUs (Intel Xeon).", "Together these used 1.8 vCPU-hours."]}}